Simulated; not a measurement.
{"reaction": "AlMe2(dmp) → AlMe2 + dmp", "what": "Loss of dmp from (3-dimethylaminopropyl)dimethylaluminium as a radical, in the gas", "ligands": {"Me": "methyl", "dmp": "3-dimethylaminopropyl"}, "about": "Each species is calculated as one uncharged molecule in vacuum, in its lowest form found, whatever its form in a real solid, liquid or vapour. Molecules are chosen to fill series, and some have never been made.", "series": ["Loss of dmp from MMe2(dmp) as a radical, in the gas", "Loss of X from AlMe2X as a radical, in the gas", "Loss of dmp from Al(dmp)Z2 as a radical, in the gas"], "method": {"program": "The DFT code, in Gaussian basis sets, with all electrons and scalar relativity (X2C).", "structures": "Shapes, conformers and spins were searched with the learned potential OrbMol-v2. The lowest few of each spin were then relaxed in PBE0-D3(BJ), which also gave the harmonic vibrations. That used x2c-TZVPPall on C and H, and the energies' basis on other atoms.", "energies": "Single points on those structures, each with a search for lower electronic states, in x2c-TZVPPall (quadruple zeta from K on) with added diffuse functions, and with no counterpoise correction. Open shells are unrestricted, and so is a singlet where that lowers it. Each species has the spin that is lowest in ωB97M-V, which is the main method. ωB97M(2) is a double hybrid.", "CCSD(T)": "On restricted Hartree–Fock orbitals, in x2c-TZVPPall, plus MP2's change on going to x2c-QZVPPall with added diffuse functions. Hf to Hg instead have cc-pwCVTZ-PP and cc-pwCVQZ-PP, with core potentials. The valence is correlated, with any shells just under it, and the rest is frozen. It isn't extrapolated to a complete basis.", "thermal_terms": "An ideal gas at 1 bar, of rigid rotors with PBE0-D3(BJ)'s unscaled harmonic vibrations. The entropy of modes under about 100 cm⁻¹ is damped by Grimme's formula. Only one conformer counts, so entropies and free energies of floppy molecules are rough. All the methods share these terms, and the spin–orbit shift.", "charges_and_bond_orders": "Intrinsic charges and spin populations come from the DFT code's own form of intrinsic atomic orbitals, and bond orders are Wiberg–Mayer indices in similar orbitals.", "spin_orbit_coupling": "Only degenerate radicals' first-order lowering is counted, from their PBE0 orbitals, or for a free atom from the DFT code's built-in PBE atom."}, "check_against_measurements": "This reaction counts as unchecked, as the check had too few cases like it. On 36 measured main-group bond enthalpies (nearly all to H, halogens or alkyls, and none of them to Ga or In), ωB97M-V is off by a mean of 10 kJ/mol (3.1%), and passes the marks that were set beforehand.", "check_of_the_search": "Of 139 random reactions that were searched again, with 2.5 times the effort and other random starts, 0 of 263 species and 2 of 32 saddles came out over 4 kJ/mol lower. The largest fall in a barrier was 41 kJ/mol (13%). The reaction enthalpies moved by a mean of 0.1 kJ/mol (0.04%). That leaves out 1 whose repeat hadn't ended.", "products_less_reactants": {"enthalpy_at_298_K_kJ_per_mol": {"ωB97M-V": 441.5, "PBE0-D3(BJ)": 411.9, "r²SCAN-D4": 401.2, "ωB97M(2)": 439.6, "CCSD(T)": 436.2}, "agreement": "The 5 values agree on its sign. They span 40 kJ/mol, or 9% of ωB97M-V's.", "its_parts_kJ_per_mol": {"ωB97M-V electronic energy": 457.3, "spin–orbit shift": 0.0, "PBE0-D3(BJ) zero-point energy": -21.5, "heating to 298 K": 5.7}, "PBE0-D3(BJ)_entropy_at_298_K_J_per_mol_K": 224, "ωB97M-V_Gibbs_energy_at_1_bar_kJ_per_mol": {"298 K": 375, "500 K": 330, "700 K": 287}, "D3(BJ)_dispersion's_part_of_PBE0's_value_kJ_per_mol": 22.1}, "the_broken_bond_in_PBE0-D3(BJ)": {"ligand": "dmp", "binds": "by 2 of its 2 possible donor atoms", "distances_Å": {"Al–C": 2.002, "Al–N": 2.091}, "sum_of_those_bonds'_orders": 1.12, "ligand's_intrinsic_charge_e": -0.18, "ligand's_Bader_charge_e": -0.77, "electronic_energy_to_part_the_unrelaxed_fragments_kJ_per_mol": 481, "their_relaxation_afterwards_kJ_per_mol": {"the rest": -2, "the ligand": -52}}, "ceilings_on_the_rate": {"method": "A rough ceiling, as no path was searched: the equilibrium constant, times the rate at which the two products would rejoin if every collision of hard spheres 5 Å across did so, and at most kT/h. A barrier to rejoining, a change of spin or the need to line up makes the real rate lower, perhaps by powers of ten. It's the forward rate alone, in the high-pressure limit, so a small molecule at a reactor's pressure can be far slower, and a surface far faster. The rates aren't checked against measurements, and an error of 10 kJ/mol changes one 8-fold at 300 °C. The methods share their entropies, whose error can be tenfold too, and isn't in the spread.", "200 °C": {"log10_of_the_rate_per_s": {"ωB97M-V": -27.3, "PBE0-D3(BJ)": -24.0, "r²SCAN-D4": -22.9, "ωB97M(2)": -27.1, "CCSD(T)": -26.7}, "spread_across_methods_in_powers_of_ten": 4.5, "in_ωB97M-V": {"set_by": "the products' parting", "ΔH_kJ_per_mol": 441, "log10_of_the_prefactor_of_exp(−ΔH/RT)_per_s": 21.4}}, "300 °C": {"log10_of_the_rate_per_s": {"ωB97M-V": -18.9, "PBE0-D3(BJ)": -16.2, "r²SCAN-D4": -15.2, "ωB97M(2)": -18.7, "CCSD(T)": -18.4}, "spread_across_methods_in_powers_of_ten": 3.7, "in_ωB97M-V": {"set_by": "the products' parting", "ΔH_kJ_per_mol": 441, "log10_of_the_prefactor_of_exp(−ΔH/RT)_per_s": 21.3}}, "400 °C": {"log10_of_the_rate_per_s": {"ωB97M-V": -13.0, "PBE0-D3(BJ)": -10.7, "r²SCAN-D4": -9.9, "ωB97M(2)": -12.9, "CCSD(T)": -12.6}, "spread_across_methods_in_powers_of_ten": 3.1, "in_ωB97M-V": {"set_by": "the products' parting", "ΔH_kJ_per_mol": 440, "log10_of_the_prefactor_of_exp(−ΔH/RT)_per_s": 21.1}}}, "species": [{"species": "AlMe2(dmp)", "name": "(3-dimethylaminopropyl)dimethylaluminium", "formula": "C7H18AlN", "spin": "singlet", "starts_relaxed": {"by the learned potential": 24, "by DFT, until clearly higher": 1}, "in_PBE0-D3(BJ)": {"bonds_to_the_centre": [{"ligand": "Me", "count": 2, "distances_Å": {"Al–C": 1.981}, "bond_order": 0.79, "relaxed_force_constant_N_per_m": 207, "ligand's_intrinsic_charge_e": -0.43}, {"ligand": "dmp", "count": 1, "binds": "by 2 of its 2 possible donor atoms", "distances_Å": {"Al–C": 2.002, "Al–N": 2.091}, "sum_of_those_bonds'_orders": 1.12, "ligand's_intrinsic_charge_e": -0.18}], "angles_degrees": {"C–Al–C": [115, 116, 121], "C–Al–N": [89, 104, 106]}, "centre's_charge_e": {"intrinsic": 1.03, "Bader": 2.34}, "dipole_moment_D": 4.1, "highest_filled_level_eV": -6.46, "orbital_gap_eV": 6.09, "zero_point_energy_kJ_per_mol": 630.6, "entropy_at_298_K_J_per_mol_K": 457, "strongest_harmonic_infrared_bands_[cm⁻¹,km/mol]": [[676, 96], [715, 106], [728, 106], [3030, 145], [3090, 93]], "atoms_Å": "Al 0.000 0.000 0.000; C 1.443 -0.927 -0.991; H 1.821 -1.818 -0.478; H 2.304 -0.286 -1.211; H 1.064 -1.269 -1.960; C -1.446 -1.155 0.699; H -2.222 -0.616 1.251; H -1.072 -1.949 1.354; H -1.949 -1.661 -0.132; C -0.376 1.875 -0.590; C 0.155 2.799 0.513; C 1.323 2.142 1.231; N 0.959 0.781 1.686; C 2.152 0.035 2.085; C 0.027 0.844 2.814; H -1.423 2.099 -0.807; H 0.174 2.062 -1.520; H -0.633 3.025 1.237; H 0.495 3.771 0.140; H 1.684 2.729 2.086; H 2.156 2.024 0.532; H 1.868 -0.977 2.376; H 2.841 -0.028 1.246; H 2.651 0.520 2.932; H 0.475 1.391 3.652; H -0.223 -0.166 3.133; H -0.894 1.340 2.516"}}, {"species": "AlMe2", "name": "dimethylaluminium", "formula": "C2H6Al", "spin": "doublet", "⟨S²⟩_in_ωB97M-V": 0.751, "starts_relaxed": {"by the learned potential": 16, "by DFT, until clearly higher": 1}, "in_PBE0-D3(BJ)": {"bonds_to_the_centre": [{"ligand": "Me", "count": 2, "distances_Å": {"Al–C": 1.969}, "bond_order": 0.87, "relaxed_force_constant_N_per_m": 207, "ligand's_intrinsic_charge_e": -0.38}], "angles_degrees": {"C–Al–C": [118]}, "centre's_charge_e": {"intrinsic": 0.76, "Bader": 1.49}, "centre's_intrinsic_spin_population": 0.82, "dipole_moment_D": 0.43, "highest_filled_level_eV": -4.98, "orbital_gap_eV": 3.22, "zero_point_energy_kJ_per_mol": 182.5, "entropy_at_298_K_J_per_mol_K": 312, "strongest_harmonic_infrared_bands_[cm⁻¹,km/mol]": [[672, 60], [738, 74], [1185, 15], [3021, 20], [3096, 20]], "atoms_Å": "Al 0.000 0.000 0.000; C 1.318 0.238 1.444; H 0.907 0.658 2.362; H 1.767 -0.732 1.685; H 2.128 0.891 1.100; C 0.656 -0.666 -1.733; H 1.182 -1.616 -1.586; H -0.125 -0.820 -2.479; H 1.383 0.043 -2.143"}}, {"species": "dmp", "name": "3-dimethylaminopropyl radical", "formula": "C5H12N", "smiles": "[CH2]CCN(C)C", "spin": "doublet", "⟨S²⟩_in_ωB97M-V": 0.753}], "run_times": ["search over shapes, conformers and spins, with the learned potential OrbMol-v2, 3 runs (9 to 27 atoms): 28 to 130 s each on 4 vCPUs (AMD EPYC).", "PBE0-D3(BJ) relaxations and vibrations, in the DFT code, 2 runs (18 to 27 atoms): 72 to 181 s each on 8 vCPUs (AMD EPYC).", "single points in four functionals, with PBE0's charges and bond orders, in the DFT code, 2 runs (18 to 27 atoms): 45 to 183 s each on 8 vCPUs (AMD EPYC).", "PBE0-D3(BJ) relaxations and vibrations, in the DFT code (9 atoms): 30 s on 4 vCPUs (AMD EPYC).", "single points in four functionals, with PBE0's charges and bond orders, in the DFT code (9 atoms): 47 s on 4 vCPUs (AMD EPYC).", "CCSD(T) in a triple-zeta basis, and MP2 in a quadruple-zeta one, in the DFT code (27 atoms): 749 s on 32 vCPUs (AMD EPYC).", "CCSD(T) in a triple-zeta basis, and MP2 in a quadruple-zeta one, in the DFT code (9 atoms): 18 s on 8 vCPUs (AMD EPYC).", "CCSD(T) in a triple-zeta basis, and MP2 in a quadruple-zeta one, in the DFT code (18 atoms): 506 s on 16 vCPUs (AMD EPYC).", "PBE0-D3(BJ) single points of the two unrelaxed fragments, in the DFT code (9 atoms): 9 s on 8 vCPUs (AMD EPYC)."]}